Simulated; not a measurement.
{"formula": "TiFeGe", "space_group": "Pnma", "property": "electric field gradients and quadrupole couplings", "method": {"name": "r²SCAN", "program": "dft", "known_error": "In our tests on 74 crystals, none a known magnet or with a U, 83 quadrupole couplings lay typically 10% from the measured ones, but small ones can be far off, and in four salts with nearly degenerate d orbitals Fe's Mössbauer splittings were mostly 1.6 to 3 times too large."}, "notes": ["The gradients are for atoms at rest. Vzz is the tensor's principal value of largest size. A coupling is the size of eQVzz/h, for the isotope's tabulated quadrupole moment Q (Stone, IAEA, INDC(NDS)-0833, 2021).", "The gradients are those of the magnetic state, whose order, uneven filling of the orbitals or slight distortion can give a site a gradient or an asymmetry that the structure's symmetry forbids. Where it makes a site's atoms differ, the largest is given. An NQR line leaves out the hyperfine field of that order, which would split it.", "The remaining notes are on the crystal's structure and ground state.", "r²SCAN can give a metal moments that are too large, or that the real one lacks, and can choose the wrong order."], "caution": "Some of these results are doubtful; see the notes after them.", "values": {"sites": {"Ti": {"Vzz_1e21_V_per_m2": -0.82, "asymmetry": 0.62, "Vzz_axis": "at 88° to its shortest bond (to Ge)", "isotope": "49Ti", "quadrupole_coupling_size_MHz": 4.89, "highest_NQR_line_MHz": 1.01}, "Fe": {"Vzz_1e21_V_per_m2": -2.14, "asymmetry": 0.39}, "Ge": {"Vzz_1e21_V_per_m2": 1.16, "asymmetry": 0.69, "isotope": "73Ge", "quadrupole_coupling_size_MHz": 5.49, "highest_NQR_line_MHz": 0.879}}}, "structure": {"cell": {"a": 6.41, "b": 3.537, "c": 7.566}, "sites": [["Ti", "4c", -0.0481, 0.25, 0.1758], ["Fe", "4c", 0.3734, 0.25, 0.9419], ["Ge", "4c", 0.2549, 0.25, 0.6333]], "relaxed_in": "r²SCAN", "starting_structure": "a calculated one from the Alexandria database"}, "ground_state": {"method": "r²SCAN", "program": "dft", "energy_above_hull_meV_per_atom": 0, "magnetic_order": "ferromagnetic"}, "notes_on_the_results": {"notes": ["At Fe and Ge, a coarser mesh of k-points may change the gradient by up to a quarter, or by 0.04 × 10²¹ V/m² where it is small.", "The remaining notes are on the crystal's structure and ground state.", "The crystal's relaxation moved far from the starting structure."]}, "run_times": {"this_property": ["r²SCAN single point with electric field gradients, 2 runs (12 atoms, spin-polarised): 38 s (540 k-points) and 84 s (1,092 k-points) on 16 vCPUs (AMD EPYC)."]}}